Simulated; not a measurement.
{"formula": "Sr3Au4Zn2Al2", "space_group": "P-3m1", "property": "Bader charges", "method": {"name": "r²SCAN, with Bader's analysis of the density", "program": "our DFT code", "known_error": "In our tests on over 100 crystals, our DFT code's and VASP's mean charges of an element differed by 0.01 e in the median, and by about 0.3 e at most, in perchlorates, where our DFT code's match a calculation with all the electrons."}, "notes": ["Sites are numbered by element in the order of the structure's list, and are given only where an element's atoms differ by 0.05 e or more.", "A Bader charge is not an oxidation state: in a salt it's usually smaller, and in an alloy it also counts how the atoms share the space.", "Our own script averages the atoms' charges, and gives any maximum of the density on a bond between two like atoms of a non-metal or metalloid to those atoms.", "Electrons between the atoms, as in an electride, count as an atom's unless the density has a maximum there.", "The values leave out spin–orbit coupling."], "values": {"mean_charges_e": {"Sr": 1.42, "Au": -1.78, "Zn": -0.06, "Al": 1.49}, "charges_of_unlike_sites_e": {"Au1": -1.28, "Au2": -2.27}, "mean_basin_volumes_Å3": {"Sr": 19.7, "Au": 36.5, "Zn": 20.8, "Al": 12.2}}, "structure": {"cell": {"a": 4.458, "c": 15.753}, "sites": [["Sr", "1a", 0, 0, 0], ["Sr", "2c", 0, 0, 0.2765], ["Au", "2d", "1/3", "2/3", 0.1344], ["Au", "2d", "1/3", "2/3", 0.5966], ["Zn", "2d", "1/3", "2/3", 0.8612], ["Al", "2d", "1/3", "2/3", 0.4362]], "relaxed_in": "r²SCAN", "starting_structure": "a calculated one from the Alexandria database"}, "ground_state": {"method": "r²SCAN", "program": "our DFT code", "energy_above_hull_meV_per_atom": 76, "magnetic_order": "none"}, "run_times": {"this_property": ["Our DFT code, r²SCAN single point with Bader charges (11 atoms, 450 k-points): 39 s on 4 vCPUs (AMD EPYC)."]}}